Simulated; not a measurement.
{"formula": "EuRuRhGe2", "space_group": "I-4m2", "property": "optical response and colour of a metal", "method": {"name": "r²SCAN", "program": "dft", "known_error": "In our tests on 21 metals, its reflectance near 633 nm missed the measured one by 4 percentage points in the median, but by 19 to 28 in copper, TiN and AuAl₂, and in an earlier test by 38 in VN."}, "notes": ["The spectrum is that of independent particles, without local fields or spin–orbit coupling. The free electrons' damping isn't calculated, but taken as 0.1 eV. The transitions between bands are smeared by 0.1 eV, and their lifetimes, which would smooth peaks and dips, are left out.", "A reflectance is a flat surface's at normal incidence, and the colour is that of its mirror reflection in daylight. They and ε are means over polarisations. The film is free-standing and has that mean ε, and the sunlight is AM1.5G. The sphere is far smaller than the wavelength, and a value for a range is a mean over photon energy.", "These are the figures of the magnetic order that is given, and can change much with that order. The plasma energy and colour can be far off if the moments are false. r²SCAN misplaces the f levels of Eu, so the transitions from or to them are unreliable.", "The lowest plasmon is taken as the first energy at which ε₁ rises through zero with an ε₂ under 2, or under 5 if that zero is sharp. The strongest peak of energy loss can lie far higher. Over 8 eV ε₁ often grazes zero, so the plasmon can be many eV wide, and another zero could have counted. Its energy hasn't been tested against measurement.", "The remaining notes are on the crystal's structure and ground state.", "r²SCAN puts Eu's filled 4f levels too high, which narrows the gap of a compound of divalent Eu or closes it, and its volume can be 5% too small. It also binds trivalent Eu too weakly, by about 0.6 eV for each Eu atom beyond its usual error, in our test against measurement.", "r²SCAN can choose the wrong magnetic order in a metal."], "caution": "The crystal's structure or ground state is in some doubt; see the notes after the results.", "values": {"unscreened_plasma_energy_of_free_electrons_eV": 3.53, "least_unscreened_plasma_energy_over_polarisations_eV": 3.12, "polarisation_of_plasmon_and_onset": "along c", "lowest_plasmon_eV": 14.29, "interband_onset_eV": null, "reflectance_percent": {"450 nm": 44, "550 nm": 47, "633 nm": 47, "650 nm": 47}, "permittivity_at_633_nm": {"ε1": 3.2, "ε2": 16}, "interband_ε2": {"0.5 eV": 47, "0.75 eV": 28, "1 eV": 18, "1.25 eV": 19, "1.5 eV": 19, "2 eV": 16, "3 eV": 9.9, "5 eV": 7.2}, "colour_CIELAB": {"L*": 74, "a*": 0, "b*": 3, "C*": 3}, "sunlight_absorbed_by_an_opaque_piece_percent": 49, "daylight_through_a_10_nm_film_percent": 29, "width_of_hyperbolic_range_eV": 0.0, "absorption_of_a_small_sphere_in_water_um2_per_um3": {"400 to 700 nm": 17, "700 to 1350 nm": 7.0}, "mean_interband_ε2_from_800_to_2500_nm": 24}, "structure": {"cell": {"a": 4.223, "c": 10.327}, "sites": [["Eu", "2a", 0, 0, 0], ["Ru", "2c", 0, 0.5, 0.25], ["Rh", "2d", 0, 0.5, 0.75], ["Ge", "4e", 0, 0, 0.3673]], "relaxed_in": "r²SCAN", "starting_structure": "a calculated one from the Open Quantum Materials Database"}, "ground_state": {"method": "r²SCAN", "program": "dft", "energy_above_hull_meV_per_atom": 0, "magnetic_order": "ferromagnetic", "kind_of_order_is_decided_in_this_method": false}, "notes_on_the_results": {"notes": ["The free electrons' plasma energy is 3.53 eV (3.1 across c and 4.2 along c). The plasmon is given for light polarised along c, where the crystal conducts best. That polarisation's ε₁ first rises through zero at 1.49 eV, but with an ε₂ of 10 that is too damped to count as a plasmon. The lowest zero that is sharp, or has little loss, is the plasmon at 14.29 eV.", "For light polarised along c, the ε₂ of the transitions between bands is already over 1 at 0.3 eV, the lowest energy that is looked at, so no onset is given. A clear window, in which it stays under 1 just above the plasmon, is looked for only where the plasmon lies under 5 eV.", "At 633 nm, depending on the polarisation, it reflects 49% across c and 44% along c, a contrast of 5 points.", "The absorption of a small sphere of it in water has no strong, clear peak between 0.5 and 5 eV, but rises to 52 μm² per μm³ by 5 eV. The sphere's plasmon needs ε₁ near −3.5 and a small ε₂.", "From 7.01 eV to 8 eV, the highest that is looked at, ε₁ is negative for one polarisation and positive for another, and that is the widest of several such stretches. But to count as hyperbolic it has to be larger in size than ε₂ in both, and no such range is 0.05 eV wide. Within that stretch it comes nearest at 7.59 eV, where ε is 0.75 + 6.8i across c and −0.70 + 6.6i along c.", "The remaining notes are on the crystal's structure and ground state.", "The magnetic order is undecided, since the lowest states are too close to rank with confidence."]}, "run_times": {"this_property": ["r²SCAN single point with independent-particle optics (5 atoms, 12×12×12 k-mesh, 94 bands, k·p interpolation between the k-points, spin-polarised): 1.7 min on 4 vCPUs (AMD EPYC)."]}}